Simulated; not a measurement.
{"formula": "RbMnRu2O8", "space_group": "P-1", "property": "effective masses", "method": {"name": "r²SCAN without spin–orbit coupling or phonons, as the bare bands' conductivity masses, averaged over each edge's carriers at 300 K", "program": "The DFT code and BoltzTraP2 26.3.1"}, "notes": ["A carrier's mass is the harmonic mean over directions.", "The distance to the next band is the least at one k-point, among the states within 0.1 eV of the edge.", "The moments are held in their order, which a real crystal may have lost at 300 K. Another order, even of nearly the same energy, can halve or double a heavy mass.", "The remaining notes are on the crystal's structure and ground state.", "r²SCAN can choose the wrong magnetic order, or give one to a crystal that really has none."], "caution": "Some of these results are doubtful; see the notes after them.", "values": {"electron_mass_mₑ": 4.8, "electron_masses_by_direction_mₑ": {"at 14° from [1−10]": 2.5, "at 14° from [110]": 5.2, "at 4° from the normal to the ab plane": 31}, "electron_density_of_states_mass_mₑ": 5.5, "effective_density_of_conduction_states_at_300_K_per_cm3": 3.3e+20, "distance_to_the_next_conduction_band_of_its_spin_eV": 0.07, "hole_mass_mₑ": 2.1, "hole_masses_by_direction_mₑ": {"along b": 0.8, "at 5° from the normal to the bc plane": 7.0, "normal to the ab plane": 26}, "hole_density_of_states_mass_mₑ": 6.0, "effective_density_of_valence_states_at_300_K_per_cm3": 3.7e+20, "distance_to_the_next_valence_band_of_its_spin_eV": 0.1}, "structure": {"cell": {"a": 4.953, "b": 5.041, "c": 8.169, "alpha": 82.17, "beta": 83.25, "gamma": 70.14}, "sites": [["Rb", "1a", 0, 0, 0], ["Mn", "1b", 0, 0, 0.5], ["Ru", "2i", 0.396, 0.3921, 0.297], ["O", "2i", 0.2253, 0.7706, 0.6806], ["O", "2i", 0.2291, 0.2361, 0.4733], ["O", "2i", 0.2717, 0.7579, 0.3228], ["O", "2i", 0.308, 0.3373, 0.1095]], "relaxed_in": "r²SCAN", "starting_structure": "a calculated one from the Alexandria database"}, "ground_state": {"method": "r²SCAN", "program": "dft", "energy_above_hull_meV_per_atom": 147, "magnetic_order": "antiferromagnetic"}, "notes_on_the_results": {"notes": ["HSE06 puts a band edge in another valley, so the masses may differ from these.", "The gap of these bands, 0.49 eV, is well under HSE06's, 1.81, but HSE06 can overstate the gaps of such compounds, so either may be the nearer.", "The real crystal may be a metal, without these band edges.", "The magnetic cell is twice as large as the crystal's primitive cell. That folds the bands, so the next band can be the same one, brought from another wavevector.", "The remaining notes are on the crystal's structure and ground state.", "The crystal's relaxation began in space group C2/m with 12 atoms in the primitive cell, and didn't keep that symmetry.", "Without a U, the gap in r²SCAN of a compound with moments on an open d shell can be several times too narrow.", "The ground state leaves out spin–orbit coupling, which is strong on Ru, and can change or remove the moments, and with them the order and any gap."], "on_the_method": {"known_error": "We have no test on magnets or on bands as narrow as its electrons', whose masses depend strongly on the functional, and whose real carriers often hop as small polarons."}}, "run_times": {"this_property": ["r²SCAN single point with band energies, 6 runs (24 atoms, 108 k-points, spin-polarised): from 14 s (bands at 1 k-point) to 55 s (bands at 320 k-points) on 16 vCPUs, summing to 3.7 min.", "BoltzTraP2, band interpolation and Boltzmann transport (24 atoms, 14 bands, 603 irreducible k-points): 13 s on 4 vCPUs (AMD EPYC).", "Together these used 60 vCPU-minutes."]}}